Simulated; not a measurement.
{"formula": "Ti2Ni2Ir2ZnAl", "space_group": "P-4m2", "property": "relaxed structure and formation energy", "method": {"name": "r²SCAN", "program": "dft", "known_error": "On alloys and other crystals with few anions or none in our tests, it missed measured formation enthalpies by 0.05 eV per atom and volumes by 1.5% on average. Its competing phases and elements may have used any of our builds. Put on one zero, their energies agreed within 0.13 meV per atom in nine of ten, but about one magnetic run in fifty ended in another state."}, "notes": ["A learned potential took the relaxation's first steps, and DFT finished it. No distortion of lower symmetry was looked for, except any that an order of spins or orbitals brings, so the crystal may be unstable against one.", "The values with spin–orbit coupling rest on a further run, with no atom moved. All the others leave it out.", "The hull is built from a list of measured and predicted phases of these elements, in the same method. Most of those were relaxed by a learned potential and then loosely by DFT, which in a few left the potential's cell as it was.", "In our tests the cohesive energies of 22 transition metals missed by 0.4 eV per atom on average, and a compound carries its elements' errors in proportion.", "The states at the Fermi level are averaged over about 0.1 eV.", "A label such as Ti1 counts that element's sites, in the structure's order.", "Our list of phases has no other structure of this formula, so none was compared."], "caution": "Some of these results are doubtful; see the notes after them.", "structure": {"cell": {"a": 3.962, "c": 6.818}, "sites": [["Ti", "1a", 0, 0, 0], ["Ti", "1c", 0.5, 0.5, 0.5], ["Ni", "2g", 0, 0.5, 0.2488], ["Ir", "2g", 0, 0.5, 0.7437], ["Zn", "1b", 0.5, 0.5, 0], ["Al", "1d", 0, 0, 0.5]], "relaxed_in": "r²SCAN", "before_relaxation": {"source": "a calculated one from the Open Quantum Materials Database", "space_group": "P-4m2", "cell": {"a": 4.263, "c": 6.018}, "sites": [["Ti", "1a", 0, 0, 0], ["Ti", "1c", 0.5, 0.5, 0.5], ["Ni", "2g", 0, 0.5, 0.2507], ["Ir", "2g", 0, 0.5, 0.7438], ["Zn", "1b", 0.5, 0.5, 0], ["Al", "1d", 0, 0, 0.5]]}}, "values": {"formation_energy_eV_per_atom": -0.733, "energy_above_hull_meV_per_atom": 11, "cohesive_energy_eV_per_atom": 5.48, "band_gap_eV": 0.0, "states_at_fermi_level_per_eV_per_atom": 0.49, "unenhanced_sommerfeld_coefficient_mJ_per_K2_per_mol_of_atoms": 1.15, "density_g_per_cm3": 10.7, "volume_Å3_per_atom": 13.38, "magnetic_order": "none", "formation_energy_with_spin_orbit_eV_per_atom": -0.726, "band_gap_with_spin_orbit_eV": 0.0, "states_at_fermi_level_with_spin_orbit_per_eV_per_atom": 0.49, "dimensions_of_bonding": 3, "is_polar": false, "nearest_neighbours_Å": {"Ir–Al": 2.59, "Ti–Ir": 2.59, "Ni–Zn": 2.61, "Ti–Ni": 2.61}, "neighbours": {"Ti1": "4 Ni at 2.61 Å, 4 Ir at 2.64 Å and 4 Zn at 2.80 Å [cuboctahedron]", "Ti2": "4 Ir at 2.59 Å, 4 Ni at 2.62 Å and 4 Al at 2.80 Å [cuboctahedron]", "Ni": "4 Ti (2 at 2.61 and 2 at 2.62 Å), 2 Zn at 2.61 Å, 2 Al at 2.62 Å and 4 Ir at 2.80 Å [cuboctahedron]", "Ir": "4 Ti (2 at 2.59 and 2 at 2.64 Å), 2 Al at 2.59 Å, 2 Zn at 2.64 Å and 4 Ni at 2.80 Å [cuboctahedron]", "Zn": "4 Ni at 2.61 Å, 4 Ir at 2.64 Å and 4 Ti at 2.80 Å [cuboctahedron]", "Al": "4 Ir at 2.59 Å, 4 Ni at 2.62 Å and 4 Ti at 2.80 Å [cuboctahedron]"}, "shortest_distances_of_other_pairs_Å": {"Ti–Ti": 3.96, "Ni–Ni": 3.96, "Ir–Ir": 3.96, "Zn–Zn": 3.96, "Al–Al": 3.96}, "lowest_mixture_of_other_formulas": [{"formula": "Ir2TiAl", "space_group": "I4/mmm", "share_of_atoms": 0.5, "formation_energy_eV_per_atom": -1.078, "structure_is_from": "OQMD"}, {"formula": "TiNi2Zn", "space_group": "Fm-3m", "share_of_atoms": 0.5, "formation_energy_eV_per_atom": -0.41, "structure_is_from": "the Materials Project"}], "energy_above_that_mixture_meV_per_atom": 11}, "notes_on_the_results": {"notes": ["The crystal's relaxation moved far from the starting structure.", "The formation energy is relative to ω-Ti (lower in r²SCAN than its usual form), ferromagnetic fcc Ni, fcc Ir, hcp Zn and fcc Al.", "No lower state came from starting with parallel or opposed spins."]}, "run_times": {"relaxation_and_ground_state": ["The learned potential PET-OMat, first guess at the structure, which DFT may not use (8 atoms): 9 s on 4 vCPUs (Intel Xeon).", "r²SCAN single point, 11 runs: from 10 s (8 atoms, 392 k-points, light settings) to 41 s (16 atoms, 196 k-points, spin-polarised, light settings) on 4 vCPUs (AMD EPYC), summing to 3.8 min.", "r²SCAN single point, 2 runs (16 atoms, spin-polarised, light settings): 15 s (147 k-points) and 23 s (192 k-points) on 16 vCPUs (AMD EPYC).", "r²SCAN relaxation, 2 runs (8 atoms, 360 k-points, spin-polarised, 12 steps): 35 to 56 s each on 16 vCPUs (AMD EPYC).", "r²SCAN relaxation (8 atoms, 384 k-points, 4 steps): 20 s on 4 vCPUs (AMD EPYC).", "r²SCAN single point with band energies (8 atoms, 392 k-points, bands at 205 k-points): 22 s on 4 vCPUs (AMD EPYC).", "r²SCAN single point with density of states (8 atoms, 216 k-points, 1,728-point k-mesh for the density of states): 19 s on 4 vCPUs (AMD EPYC).", "r²SCAN+SOC single point with density of states (8 atoms, 216 k-points, 1,728-point k-mesh for the density of states): 25 s on 16 vCPUs (AMD EPYC).", "Together these used 61 vCPU-minutes."]}}